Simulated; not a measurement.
{"property": "cleavage", "host": "In", "host_structure": "body-centred tetragonal", "plane": "(0 0 1)", "series": ["The cleavage of body-centred tetragonal In", "The cleavage of body-centred tetragonal crystals on (0 0 1)"], "definition": "The work of separation is the energy to part the crystal at a cut, per unit area, and so is the sum of the two new faces' energies. The rigid one moves the two sides apart with no atom relaxed, and the traction is its slope with the opening. The cut is the one with the lowest relaxed work that was found in the plane's own cell, and the lowest work also counts any wider cell that was searched. Griffith's toughness is the stress intensity at which a sharp mode-I crack on this plane releases the lowest work, by anisotropic elasticity in plane strain. It is given as a range over the directions of the crack's front. It leaves out lattice trapping and plastic flow, so a ductile metal's real toughness is far higher. The z axis is the plane's normal, so a slab's upper face is (0 0 1).", "method": "r²SCAN in VASP 6.6.1 (a patched build), on 7 atoms that are 17.7 Å thick, in a cell of 3.23 × 3.23 Å, with about 12.5 Å of vacuum once they're apart. The learned potential PET-MAD ranked 1 cut of the plane's own cell, and searched the lowest for other forms, in 32 relaxations from shakes and bursts of heat. It searched 2 doubled cells and the 2×2 one likewise, for reconstructions and stepped cuts, in 273 more. r²SCAN then relaxed the starts that are listed, and every value and structure here is DFT's. No atom was added or removed, and a reconstruction of a longer period would be missed. Proposed forms in which a layer peels off, or a whole dense plane of a clean face slides onto other sites, were left out, since in a metastable crystal they begin another phase. The slab's middle, with 1 of its atoms, was held as in the crystal. The rest was relaxed on 196 k-points, and the energy is on 576 k-points, with Methfessel–Paxton smearing of 0.4 eV and, where its faces differ, a dipole correction. A relaxation had that only if the slab has a gap and its two vacuum levels differ by over 1 eV. The closed cell has the same points in the plane, and its cut was opened by lengthening its third vector, with fewer points along that as it opens, which can move the curve's tail by up to 3% of the work. All values are from plane waves to 600 eV and the PAW dataset In_d_GW. Stresses were corrected for the basis's Pulay stress. The clean cells were run without spin. PBEsol, RPBE and r²SCAN+rVV10 repeated the key energies, and the traction at r²SCAN's peak, as single points on its structures, strained to their own lattices, but for r²SCAN+rVV10, which is on r²SCAN's. The other functionals had the starting moments of r²SCAN's magnetic states, and tried no others. Bader's charges are from critic2. Neighbours are listed out to 3.94 Å, or to 1.22 times the nearest one's distance if that is more, and gaps are those on the k-mesh. There is no spin–orbit coupling, zero-point motion or temperature.", "known_errors": "The main method missed its check against published measurements, most of them taken from abstracts or at second hand: Griffith's toughness was off by 64% (1.3 MPa√m) at the median of 12 measured planes of metallic crystals, and too low in 9, as plastic flow adds to the real one, and the order was right in 60% of the pairs whose measurements differ by over 30%. The plane of lowest toughness was one that is seen to cleave most readily in 36 of 47 crystals. In a sample of planes, a finer k-mesh or a thicker slab moved the work by under 1%, but by 3% where a face reconstructs deeply. Single points in a second code, our DFT code, on the same structures gave most works within 2%, and all within about 4%. With dispersion a slab still attracts its images: twice the vacuum raised such functionals' works by up to 0.013 J/m², which is 3% of a layered crystal's. A harder search of the wider cells was then added wherever a wider form competes, except in metallic elements, but such a plane may have a still lower one. The traction is that of the cut of the lowest rigid work, and on the learned potential another cut's peak is over 10% lower in 4% of planes.", "rigid_work_of_separation_J_per_m2": {"r2SCAN": 0.714, "PBEsol": 0.91, "RPBE": 0.55, "r2SCAN+rVV10": 1.034}, "relaxed_work_of_separation_J_per_m2": {"r2SCAN": 0.715, "PBEsol": 0.913, "RPBE": 0.547, "r2SCAN+rVV10": 1.023}, "agreement_on_the_lowest_work": "The methods span 0.476 J/m², or 60% of their mean size.", "peak_traction_GPa": {"r2SCAN": 3.69, "PBEsol": 5.15, "RPBE": 3.38, "r2SCAN+rVV10": 4.5}, "agreement_on_the_traction": "The methods span 1.77 GPa, or 42% of their mean size.", "opening_at_the_peak_r2SCAN_ang": 0.6, "Griffith_toughness_r2SCAN_MPa_sqrt_m": [0.102, 0.108], "stiffness_along_the_normal_r2SCAN_GPa": 46, "cut": {"bonds_broken_in_the_cell": "4 In–In of 3.40 Å", "outermost_atoms": "1 In on both faces", "gap_between_its_atomic_planes_ang": 2.52, "bonds_broken_per_nm2": 38.4, "rigid_work_per_broken_bond_r2SCAN_eV": 0.12}, "perfect_crystal_r2SCAN": {"space_group": "I4/mmm (139)", "conventional_cell_to_which_the_indices_refer": {"a_ang": 3.227, "c_ang": 5.043}, "atoms": [{"element": "In", "neighbours_ang": "4 In at 3.227, 8 In at 3.401", "bader_charge_e": 0.0}]}, "rigid_opening_r2SCAN": {"columns": ["opening_ang", "energy_J_per_m2", "traction_GPa"], "rows": ["0 | 0.0 | -0.04", "0.15 | 0.015 | 1.96", "0.3 | 0.058 | 3.07", "0.45 | 0.108 | 3.52", "0.6 | 0.162 | 3.69", "0.65 | 0.181 | 3.66", "0.8 | 0.235 | 3.64", "1.05 | 0.323 | 3.38", "1.4 | 0.432 | 2.81", "1.9 | 0.548 | 1.88", "2.6 | 0.642 | 0.92", "3.6 | 0.695 | 0.29", "apart | 0.714 | –"]}, "starts_on_the_coarser_mesh_r2SCAN": [{"start": "the rigid cut", "work_J_per_m2": 0.71, "ended": "as the one given"}, {"start": "a shake of the best", "work_J_per_m2": 0.72}], "relaxed_slab_r2SCAN": {"work_function_eV": 4.09, "outermost_atoms_of_either_face": [{"element": "In", "depth_ang": 0.0, "moved_outwards_ang": -0.09, "moved_sideways_ang": 0.0, "neighbours_ang": "4 In at 3.227, 4 In at 3.360", "bader_charge_e": 0.05}, {"element": "In", "depth_ang": 2.47, "moved_outwards_ang": -0.04, "moved_sideways_ang": 0.0, "neighbours_ang": "4 In at 3.227, 8 In at 3.365", "bader_charge_e": -0.06}], "structure": {"cell_ang": [[3.227, 0.0, 0.0], [0.0, 3.227, 0.0], [0.0, 0.0, 27.6]], "atoms_ang": ["In 1.614 -1.614 6.343", "In 3.227 -3.227 8.809", "In 4.841 -4.841 11.289", "In 6.454 -6.454 13.815", "In 8.068 -8.068 16.341", "In 9.681 -9.681 18.821", "In 11.295 -11.295 21.287"]}}, "run_times": ["r²SCAN relaxation of the crystal, in VASP (1 atoms): 994 s on 16 vCPUs (AMD EPYC).", "a search of cuts and their faces on the learned potential PET-MAD (7 atoms): 71 s on 16 vCPUs (AMD EPYC).", "r²SCAN relaxation of a slab, in VASP (7 atoms): 334 s on 16 vCPUs (AMD EPYC).", "r²SCAN relaxation of a slab, from a shake, in VASP (7 atoms): 841 s on 16 vCPUs (Intel Xeon).", "r²SCAN single point of the closed cell, in VASP (7 atoms): 1,586 s on 16 vCPUs (AMD EPYC).", "r²SCAN single point of a slab, in VASP, 2 runs (7 atoms): 569 to 768 s each on 16 vCPUs (AMD EPYC).", "r²SCAN single point of a partly opened cut, in VASP, 11 runs (7 atoms): 1,095 to 3,076 s each on 16 vCPUs (AMD EPYC, Intel Xeon).", "PBEsol relaxation of the crystal, in VASP (1 atoms): 241 s on 16 vCPUs (AMD EPYC).", "PBEsol single point of the closed cell, in VASP (7 atoms): 442 s on 16 vCPUs (AMD EPYC).", "PBEsol single point of a slab, in VASP, 2 runs (7 atoms): 224 to 292 s each on 16 vCPUs (AMD EPYC).", "PBEsol single point of a partly opened cut, in VASP (7 atoms): 471 s on 16 vCPUs (AMD EPYC).", "RPBE relaxation of the crystal, in VASP (1 atoms): 546 s on 16 vCPUs (AMD EPYC).", "RPBE single point of the closed cell, in VASP (7 atoms): 524 s on 16 vCPUs (AMD EPYC).", "RPBE single point of a slab, in VASP, 2 runs (7 atoms): 366 to 507 s each on 16 vCPUs (AMD EPYC).", "RPBE single point of a partly opened cut, in VASP (7 atoms): 672 s on 16 vCPUs (AMD EPYC).", "r²SCAN+rVV10 single point of the closed cell, in VASP (7 atoms): 923 s on 16 vCPUs (AMD EPYC).", "r²SCAN+rVV10 single point of a slab, in VASP, 2 runs (7 atoms): 659 to 909 s each on 16 vCPUs (AMD EPYC).", "r²SCAN+rVV10 single point of a partly opened cut, in VASP (7 atoms): 2,048 s on 16 vCPUs (AMD EPYC).", "a search of faces in a wider cell on the learned potential PET-MAD, 3 runs (14 to 28 atoms): 78 to 253 s each on 16 vCPUs (AMD EPYC).", "r²SCAN phonons and stiffness of the unstrained crystal, in VASP (32 atoms): 9,486 s on 32 vCPUs (AMD EPYC)."]}